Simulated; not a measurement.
{"formula": "LaZrSe3", "space_group": "Cmcm", "property": "orbital make-up of the electronic states", "method": {"name": "r²SCAN+rVV10, with Löwdin's projections of the states", "program": "our DFT code", "known_error": "In our tests on 61 crystals, our DFT code and VASP agreed within 0.05 eV on a centre and 1 point on a share nine times in ten, but another choice of orbitals often changes a share by 10 to 60% of itself, and typically moves a centre by 0.1 eV, or by 0.3 for an early metal's d and 0.7 for a metal's p."}, "notes": ["Our DFT code projects the states on free atoms' orbitals, made orthogonal by Löwdin's method, and our own script averages over energy, so counts and shares are approximate.", "A shell's centre is the mean energy of the middle 80% of its filled states, over all its element's atoms, and its marks are the means around their 10% and 90% points. Its count includes its share of the bonds, so a formally empty shell has one too.", "Energies are from the Fermi level, and states are counted down to −12 eV, or −17 for La 5d, Zr 4d and Se 4p. A shell may have gaps between its marks, so its centre is a mean and needn't be a level. Weight in a distant band can pull a mark far out, and the centre too.", "Densities of states are of both spins, and are converged to about 5%, except beside narrow peaks and in dips. Those at the Fermi level are averaged over about 0.1 eV, so beside a steep edge they take in its tail.", "The rest of the states lies in shells that aren't named, such as most elements' outer s, or in no orbital, as between the atoms. Most metals' empty p shells aren't projected on, so their neighbours' counts and shares take in part of that weight.", "The d shell of La is wide enough to take in part of the neighbours' states, so its weight in the filled states and at the Fermi level can be too high.", "The f shell of La is empty in the free atom, so its count is mixed in from other states, and its weight in the filled states and at the Fermi level depends much on the projection.", "These states are calculated without spin–orbit coupling, which would split Se 4p."], "structure": {"cell": {"a": 3.969, "b": 12.691, "c": 9.904}, "sites": [["La", "4c", 0, 0.2472, 0.25], ["Zr", "4a", 0, 0, 0], ["Se", "4c", 0, 0.9277, 0.25], ["Se", "8f", 0, 0.3591, 0.558]], "relaxed_in": "r²SCAN+rVV10", "starting_structure": "a calculated one from the Open Quantum Materials Database"}, "values": {"filled_shells": {"La 5d": {"electrons_per_atom": 1.8, "centre_eV": null, "lower_mark_eV": null, "upper_mark_eV": -1.8}, "La 4f": {"electrons_per_atom": 0.2, "centre_eV": -2.7, "lower_mark_eV": -4.8, "upper_mark_eV": -0.2}, "Zr 4d": {"electrons_per_atom": 2.8, "centre_eV": null, "lower_mark_eV": null, "upper_mark_eV": -0.3}, "Se 4p": {"electrons_per_atom": 4.6, "centre_eV": -4.15, "lower_mark_eV": -5.7, "upper_mark_eV": -2.7}}, "states_at_the_fermi_level_per_eV_per_atom": 0.34, "mean_states_per_eV_per_atom_in_ranges_from_the_fermi_level": {"−1.5 to 0 eV": 0.13, "−0.3 to 0 eV": 0.28, "0 to 0.3 eV": 0.65, "0 to 1.5 eV": 1.27}, "shares_at_the_fermi_level_percent": {"Zr 4d": 65, "La 5d": 13, "Se 4p": 9, "La 4f": 7, "the rest": 5}, "states_at_the_fermi_level_per_eV_per_atom_of_its_element": {"La 5d": 0.22, "La 4f": 0.12, "Zr 4d": 1.11, "Se 4p": 0.052}}, "ground_state": {"method": "r²SCAN+rVV10", "program": "our DFT code", "energy_above_hull_meV_per_atom": 48, "magnetic_order": "none"}, "notes_on_the_results": {"notes": ["Part of La 5d lies far down, among the s bands, which pull its lower mark down to −12.2 eV, and can pull its centre too, which comes out at −4.77 eV, so neither is given as a value.", "Part of Zr 4d lies far down, among the s bands, which pull its lower mark down to −9.4 eV, and can pull its centre too, which comes out at −3.89 eV, so neither is given as a value.", "Within 1.5 eV of the Fermi level the density of states, per eV and atom and averaged over about 0.1 eV, is highest (5.83) at the upper end of that range. Within 1.5 eV of the Fermi level it is lowest (0.008) at the lower end of that range."]}, "run_times": {"this_property": ["Our DFT code, r²SCAN+rVV10 single point with density of states (10 atoms, 324 k-points, 2,023-point k-mesh for the density of states): 44 s on 16 vCPUs (AMD EPYC)."]}}